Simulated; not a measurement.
{"reaction": "Mg(vinyl)Cl → MgCl + vinyl", "what": "Loss of vinyl from chloro(vinyl)magnesium as a radical, in the gas", "ligands": {"vinyl": "vinyl"}, "about": "Each species is calculated as one uncharged molecule in vacuum, in its lowest form found, whatever its form in a real solid, liquid or vapour. Molecules are chosen to fill series, and some have never been made.", "series": ["Loss of vinyl from M(vinyl)Cl as a radical, in the gas", "Loss of X from MgClX as a radical, in the gas", "Loss of vinyl from Mg(vinyl)Z as a radical, in the gas"], "method": {"program": "The DFT code, in Gaussian basis sets, with all electrons and scalar relativity (X2C).", "structures": "Shapes, conformers and spins were searched with the learned potential OrbMol-v2. The lowest few of each spin were then relaxed in PBE0-D3(BJ), which also gave the harmonic vibrations. That used x2c-TZVPPall on C and H, and the energies' basis on other atoms.", "energies": "Single points on those structures, each with a search for lower electronic states, in x2c-TZVPPall (quadruple zeta from K on) with added diffuse functions, and with no counterpoise correction. Open shells are unrestricted, and so is a singlet where that lowers it. Each species has the spin that is lowest in ωB97M-V, which is the main method. ωB97M(2) is a double hybrid.", "CCSD(T)": "On restricted Hartree–Fock orbitals, in x2c-TZVPPall, plus MP2's change on going to x2c-QZVPPall with added diffuse functions. Hf to Hg instead have cc-pwCVTZ-PP and cc-pwCVQZ-PP, with core potentials. The valence is correlated, with any shells just under it, and the rest is frozen. It isn't extrapolated to a complete basis.", "thermal_terms": "An ideal gas at 1 bar, of rigid rotors with PBE0-D3(BJ)'s unscaled harmonic vibrations. The entropy of modes under about 100 cm⁻¹ is damped by Grimme's formula. Only one conformer counts, so entropies and free energies of floppy molecules are rough. All the methods share these terms, and the spin–orbit shift.", "charges_and_bond_orders": "Intrinsic charges and spin populations come from the DFT code's own form of intrinsic atomic orbitals, and bond orders are Wiberg–Mayer indices in similar orbitals.", "spin_orbit_coupling": "Only degenerate radicals' first-order lowering is counted, from their PBE0 orbitals, or for a free atom from the DFT code's built-in PBE atom."}, "check_against_measurements": "This reaction counts as unchecked, as the check had too few cases like it. On 36 measured main-group bond enthalpies (nearly all to H, halogens or alkyls, and none of them to Ga or In), ωB97M-V is off by a mean of 10 kJ/mol (3.1%), and passes the marks that were set beforehand.", "check_of_the_search": "Of 139 random reactions that were searched again, with 2.5 times the effort and other random starts, 0 of 263 species and 2 of 32 saddles came out over 4 kJ/mol lower. The largest fall in a barrier was 41 kJ/mol (13%). The reaction enthalpies moved by a mean of 0.1 kJ/mol (0.04%). That leaves out 1 whose repeat hadn't ended.", "products_less_reactants": {"enthalpy_at_298_K_kJ_per_mol": {"ωB97M-V": 305.2, "PBE0-D3(BJ)": 280.3, "r²SCAN-D4": 268.3, "ωB97M(2)": 291.3, "CCSD(T)": 298.0}, "agreement": "The 5 values agree on its sign. They span 37 kJ/mol, or 12% of ωB97M-V's.", "its_parts_kJ_per_mol": {"ωB97M-V electronic energy": 315.0, "spin–orbit shift": 0.0, "PBE0-D3(BJ) zero-point energy": -12.1, "heating to 298 K": 2.3}, "PBE0-D3(BJ)_entropy_at_298_K_J_per_mol_K": 148, "ωB97M-V_Gibbs_energy_at_1_bar_kJ_per_mol": {"298 K": 261, "500 K": 230, "700 K": 199}, "D3(BJ)_dispersion's_part_of_PBE0's_value_kJ_per_mol": 4.0}, "the_broken_bond_in_PBE0-D3(BJ)": {"ligand": "vinyl", "distances_Å": {"Mg–C": 2.055}, "bond_order": 0.52, "relaxed_force_constant_N_per_m": 182, "ligand's_intrinsic_charge_e": -0.67, "ligand's_Bader_charge_e": -0.76, "electronic_energy_to_part_the_unrelaxed_fragments_kJ_per_mol": 316, "their_relaxation_afterwards_kJ_per_mol": {"the rest": 0, "the ligand": -27}}, "ceilings_on_the_rate": {"method": "A rough ceiling, as no path was searched: the equilibrium constant, times the rate at which the two products would rejoin if every collision of hard spheres 5 Å across did so, and at most kT/h. A barrier to rejoining, a change of spin or the need to line up makes the real rate lower, perhaps by powers of ten. It's the forward rate alone, in the high-pressure limit, so a small molecule at a reactor's pressure can be far slower, and a surface far faster. The rates aren't checked against measurements, and an error of 10 kJ/mol changes one 8-fold at 300 °C. The methods share their entropies, whose error can be tenfold too, and isn't in the spread.", "200 °C": {"log10_of_the_rate_per_s": {"ωB97M-V": -15.9, "PBE0-D3(BJ)": -13.2, "r²SCAN-D4": -11.8, "ωB97M(2)": -14.4, "CCSD(T)": -15.1}, "spread_across_methods_in_powers_of_ten": 4.1, "in_ωB97M-V": {"set_by": "the products' parting", "ΔH_kJ_per_mol": 305, "log10_of_the_prefactor_of_exp(−ΔH/RT)_per_s": 17.7}}, "300 °C": {"log10_of_the_rate_per_s": {"ωB97M-V": -10.0, "PBE0-D3(BJ)": -7.8, "r²SCAN-D4": -6.7, "ωB97M(2)": -8.8, "CCSD(T)": -9.4}, "spread_across_methods_in_powers_of_ten": 3.4, "in_ωB97M-V": {"set_by": "the products' parting", "ΔH_kJ_per_mol": 304, "log10_of_the_prefactor_of_exp(−ΔH/RT)_per_s": 17.7}}, "400 °C": {"log10_of_the_rate_per_s": {"ωB97M-V": -5.9, "PBE0-D3(BJ)": -4.0, "r²SCAN-D4": -3.1, "ωB97M(2)": -4.8, "CCSD(T)": -5.4}, "spread_across_methods_in_powers_of_ten": 2.9, "in_ωB97M-V": {"set_by": "the products' parting", "ΔH_kJ_per_mol": 303, "log10_of_the_prefactor_of_exp(−ΔH/RT)_per_s": 17.6}}}, "species": [{"species": "Mg(vinyl)Cl", "name": "chloro(vinyl)magnesium", "formula": "C2H3ClMg", "spin": "singlet", "starts_relaxed": {"by the learned potential": 32, "by DFT, until clearly higher": 3}, "in_PBE0-D3(BJ)": {"bonds_to_the_centre": [{"ligand": "vinyl", "count": 1, "distances_Å": {"Mg–C": 2.055}, "bond_order": 0.52, "relaxed_force_constant_N_per_m": 182, "ligand's_intrinsic_charge_e": -0.67}, {"ligand": "Cl", "count": 1, "distances_Å": {"Mg–Cl": 2.188}, "bond_order": 0.34, "relaxed_force_constant_N_per_m": 194, "ligand's_intrinsic_charge_e": -0.82}], "angles_degrees": {"C–Mg–Cl": [179]}, "centre's_charge_e": {"intrinsic": 1.49, "Bader": 1.63}, "dipole_moment_D": 2.08, "highest_filled_level_eV": -7.65, "orbital_gap_eV": 6.5, "zero_point_energy_kJ_per_mol": 111.0, "entropy_at_298_K_J_per_mol_K": 319, "strongest_harmonic_infrared_bands_[cm⁻¹,km/mol]": [[221, 37], [382, 85], [631, 119], [996, 54], [3099, 29]], "atoms_Å": "Mg 0.000 0.000 0.000; C -1.667 0.465 -2.451; C -0.827 1.026 -1.577; H -2.102 1.014 -3.286; H -1.974 -0.578 -2.392; H -0.610 2.079 -1.763; Cl 0.867 -1.121 1.668"}}, {"species": "MgCl", "name": "magnesium monochloride", "formula": "ClMg", "spin": "doublet", "⟨S²⟩_in_ωB97M-V": 0.751, "starts_relaxed": {"by the learned potential": 8, "by DFT, until clearly higher": 1}, "in_PBE0-D3(BJ)": {"bonds_to_the_centre": [{"ligand": "Cl", "count": 1, "distances_Å": {"Mg–Cl": 2.211}, "bond_order": 0.33, "relaxed_force_constant_N_per_m": 173, "ligand's_intrinsic_charge_e": -0.87}], "centre's_charge_e": {"intrinsic": 0.87, "Bader": 0.87}, "centre's_intrinsic_spin_population": 0.88, "dipole_moment_D": 3.41, "highest_filled_level_eV": -5.79, "orbital_gap_eV": 2.95, "zero_point_energy_kJ_per_mol": 2.7, "entropy_at_298_K_J_per_mol_K": 234, "strongest_harmonic_infrared_bands_[cm⁻¹,km/mol]": [[452, 73]], "atoms_Å": "Mg 0.000 0.000 0.000; Cl 0.024 0.766 2.074"}}, {"species": "vinyl", "name": "vinyl radical", "formula": "C2H3", "smiles": "[CH]=C", "spin": "doublet", "⟨S²⟩_in_ωB97M-V": 0.762}], "run_times": ["search over shapes, conformers and spins, with the learned potential OrbMol-v2, 3 runs (2 to 7 atoms): 14 to 27 s each on 4 vCPUs (AMD EPYC).", "PBE0-D3(BJ) relaxations and vibrations, in the DFT code, 3 runs (2 to 7 atoms): 16 to 120 s each on 4 vCPUs (AMD EPYC).", "single points in four functionals, with PBE0's charges and bond orders, in the DFT code, 3 runs (2 to 7 atoms): 14 to 56 s each on 4 vCPUs (AMD EPYC).", "CCSD(T) in a triple-zeta basis, and MP2 in a quadruple-zeta one, in the DFT code (7 atoms): 26 s on 8 vCPUs (AMD EPYC).", "CCSD(T) in a triple-zeta basis, and MP2 in a quadruple-zeta one, in the DFT code, 2 runs (2 to 5 atoms): 8 to 9 s each on 4 vCPUs (AMD EPYC).", "PBE0-D3(BJ) single points of the two unrelaxed fragments, in the DFT code (2 atoms): 7 s on 4 vCPUs (AMD EPYC)."]}